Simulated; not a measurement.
{"formula": "Sc2ZnIn", "space_group": "P4/mmm", "property": "electric field gradients and quadrupole couplings", "method": {"name": "r²SCAN", "program": "dft", "known_error": "In our tests on 74 crystals, 83 quadrupole couplings of various elements lay typically 10% from the measured ones, and within 25% four times in five, though small ones can be far off."}, "notes": ["The gradients are for atoms at rest. Vzz is the tensor's principal value of largest size. A coupling is the size of eQVzz/h, for the isotope's tabulated quadrupole moment Q (Stone, IAEA, INDC(NDS)-0833, 2021).", "Spin–orbit coupling is left out, which can move the gradients at and beside In. In our tests it moved some heavy elements' by next to nothing, and Bi's in Bi₂Se₃ by over half."], "caution": "Some of these results are doubtful; see the notes after them.", "structure": {"cell": {"a": 3.413, "c": 6.981}, "sites": [["Sc", "2g", 0, 0, 0.2285], ["Zn", "1c", 0.5, 0.5, 0], ["In", "1d", 0.5, 0.5, 0.5]], "relaxed_in": "r²SCAN", "starting_structure": "a calculated one from the Alexandria database"}, "values": {"sites": {"Sc": {"Vzz_1e21_V_per_m2": 0.43, "asymmetry": 0.0, "isotope": "45Sc", "quadrupole_coupling_size_MHz": 2.28, "highest_NQR_line_MHz": 0.489}, "Zn": {"Vzz_1e21_V_per_m2": 2.67, "asymmetry": 0.0, "isotope": "67Zn", "quadrupole_coupling_size_MHz": 7.87, "highest_NQR_line_MHz": 2.36}, "In": {"Vzz_1e21_V_per_m2": -5.0, "asymmetry": 0.0, "Vzz_axis": "along c", "isotope": "115In", "quadrupole_coupling_size_MHz": 93.3, "highest_NQR_line_MHz": 15.5}}}, "ground_state": {"method": "r²SCAN", "program": "dft", "energy_above_hull_meV_per_atom": 4, "magnetic_order": "none"}, "notes_on_the_results": {"notes": ["By Löwdin's projections, In's p orbital along the axis of Vzz holds 1.05 electrons, and the two across it 0.85 each on average. These counts move charge from anions to cations, so they compare only between sites with like neighbours, and to about 0.03 electron. In our tests such counts followed large changes of a gradient, but not always those of about 10%.", "At Sc and Zn, a coarser mesh of k-points may change the gradient by up to a quarter, or by 0.04 × 10²¹ V/m² where it is small.", "The remaining notes are on the crystal's structure and ground state.", "Learned potentials relaxed some other structures of this formula and put them higher, and DFT didn't calculate them, so one may still be lower."]}, "run_times": {"this_property": ["r²SCAN single point with electric field gradients (4 atoms, 12,500 k-points): 15 s on 16 vCPUs (AMD EPYC).", "r²SCAN single point with electric field gradients (4 atoms, 4,624 k-points): 18 s on 4 vCPUs (AMD EPYC).", "r²SCAN single point (4 atoms, 2,700 k-points): 21 s on 4 vCPUs (AMD EPYC).", "Together these used 6.6 vCPU-minutes."]}}